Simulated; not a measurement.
{"formula": "Rb2NpBr6", "space_group": "P4/mnc", "property": "magnetic ground state among collinear orders", "method": {"name": "r²SCAN+U (U = 1 eV on Np)", "program": "dft", "known_error": "Our tests don't give its error for the magnetic order of a compound of Np or Pu, and it can choose the wrong order, or give one to a crystal that really has none."}, "notes": ["The moments are spins alone, and a site's is that within a sphere whose radius is about 0.4 of its atom's shortest bond.", "A label such as Br2 counts that element's sites, in the structure's order.", "The values with spin–orbit coupling rest on a further run, with no atom moved and the spins started along c. All the others leave it out. A small change in an actinide's spin doesn't show that the coupling matters little.", "The moments on neptunium are the spins alone, without the orbital moment, which opposes the spin and is usually as large or larger. The real moments on neptunium, and their order, may be quite different, or they may vanish.", "With spin–orbit coupling a gap in r²SCAN+U is usually too narrow, so it needn't be nearer the real one than the gap without."], "caution": "Some of these results are doubtful; see the notes after them.", "structure": {"cell": {"a": 7.666, "c": 11.422}, "sites": [["Rb", "4d", 0, 0.5, 0.25], ["Np", "2a", 0, 0, 0], ["Br", "4e", 0, 0, 0.2435], ["Br", "8h", 0.1992, 0.3002, 0]], "relaxed_in": "r²SCAN+U (U = 1 eV on Np)", "starting_structure": "a guess, made by putting other elements into another crystal's structure, and relaxing or resizing it with learned potentials"}, "values": {"magnetic_order": "antiferromagnetic", "kind_of_order_is_decided_in_this_method": false, "net_moment_μB_per_formula_unit": 0.0, "site_moments_μB": {"Np": [2.98, -2.98], "Br2": [0.03, -0.03]}, "with_spin_orbit": {"sizes_of_spin_moments_μB": {"Np": 2.83}}, "without_it_on_the_same_k_points": {"sizes_of_spin_moments_μB": {"Np": 2.98}}, "list_of_orders": [{"order": "spins opposed in all of the Np–Np pairs at 7.67 Å and half at 7.87 Å", "energy_meV_per_magnetic_atom": -0.3}, {"order": "the ground state's order (spins opposed in none of the Np–Np pairs at 7.67 Å and all at 7.87 Å)", "energy_meV_per_magnetic_atom": -0.3}, {"order": "spins opposed in half of the Np–Np pairs at 7.67 Å and half at 7.87 Å", "energy_meV_per_magnetic_atom": -0.2}, {"order": "spins opposed in none of the Np–Np pairs at 7.67 Å and half at 7.87 Å", "energy_meV_per_magnetic_atom": -0.1}, {"order": "parallel spins", "energy_meV_per_magnetic_atom": 0}]}, "ground_state": {"method": "r²SCAN+U", "program": "dft", "energy_above_hull_meV_per_atom": 0}, "notes_on_the_results": {"notes": ["By their coarse meshes of k-points, the list's energies can be several meV off.", "The magnetic order is undecided, since the lowest states are too close to rank with confidence. One of them has a net moment of 3.0 μB per formula unit, and the values are for another. Spins are parallel out to 7.67 Å, and opposed in all of the Np–Np pairs at 7.87 Å and in none at 10.84 Å. The spins form alternating (001) layers, 5.7 Å apart. With its spins parallel, the net moment is 3.00 μB per formula unit, which counts the spin outside the spheres too. The spins lie 7.7 Å or more apart and hardly couple, so they would be paramagnetic at all but the lowest temperatures.", "This is the lowest state found from six collinear starts. The list's distances and energies, per Np, are from rougher runs with fewer k-points, on the structure relaxed from parallel spins. With the full k-points, and relaxed only where that promised a gain, this state lies 0.3 meV per Np below parallel spins. Relaxing this order promised next to no gain, so its structure is the one to which the parallel start relaxed. The gap depends on the order: in r²SCAN+U and on the same k-points, another state, with a net moment of 3.0 μB per formula unit, has a gap that is 0.10 eV narrower. The list leaves out the state without moments, which lies at +2768.", "The electrons with a U may settle in several states, and this is the lowest that a search found in this cell. A run that starts from free atoms' orbitals, with high parallel spins, ends instead in a metal. That lies 132 meV per atom above the lowest state that a search of the orbitals finds, with both on a starting guess that a learned potential had relaxed and DFT hadn't."]}}